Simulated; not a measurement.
{"formula": "NaDyCu2F8", "space_group": "I422", "property": "magnetic ground state among collinear orders", "method": {"name": "r²SCAN", "program": "our DFT code", "known_error": "On insulators without a U in our tests, it told rightly whether a magnet has a net moment or is an antiferromagnet in 124 of 135, missed measured ordered moments by 0.4 μB on average, and gave an order to 9 of 22 that really have none. Its competing phases and elements may have used any of our builds. Put on one zero, their energies agreed within 0.13 meV per atom in nine of ten, but about one magnetic run in fifty ended in another state."}, "notes": ["The moments are spins alone, and a site's is that within a sphere whose radius is about 0.4 of its atom's shortest bond.", "Dy is calculated as trivalent, with its 4f electrons held in the core, so their moment and levels are left out. Its PAW file is pslibrary's, regenerated with an added f projector that was set by agreement with VASP."], "caution": "Some of these results are doubtful; see the notes after them.", "values": {"magnetic_order_without_4f_moments": "antiferromagnetic", "kind_of_order_is_decided_in_this_method": true, "net_moment_without_4f_moments_μB_per_formula_unit": 0.0, "site_moments_without_4f_moments_μB": {"Cu": [0.77, -0.77], "F": [0.06, -0.06]}, "list_of_orders": [{"order": "the ground state's order (spins opposed in none of the Cu–Cu pairs at 3.79 Å and all at 5.11 Å)", "energy_meV_per_magnetic_atom": -1.6}, {"order": "spins opposed in all of the Cu–Cu pairs at 3.79 Å and none at 5.11 Å", "energy_meV_per_magnetic_atom": -1.3}, {"order": "spins opposed in half of the Cu–Cu pairs at 3.79 Å and all at 5.11 Å", "energy_meV_per_magnetic_atom": -0.8}, {"order": "spins opposed in half of the Cu–Cu pairs at 3.79 Å and half at 5.11 Å", "energy_meV_per_magnetic_atom": -0.7}, {"order": "parallel spins", "energy_meV_per_magnetic_atom": 0}]}, "structure": {"cell": {"a": 5.354, "c": 10.226}, "sites": [["Na", "2a", 0, 0, 0], ["Dy", "2b", 0, 0, 0.5], ["Cu", "4d", 0, 0.5, 0.25], ["F", "16k", 0.1696, 0.3105, 0.6215]], "relaxed_in": "r²SCAN", "starting_structure": "a calculated one, made by putting other elements into a structure from the Materials Project or the Crystallography Open Database and relaxing it with the learned potential PET-OMat"}, "ground_state": {"method": "r²SCAN", "program": "our DFT code", "energy_above_hull_meV_per_atom": 0}, "notes_on_the_results": {"notes": ["By their coarse meshes of k-points, the list's energies can be several meV off.", "Spins are parallel out to 3.79 Å, and opposed in all of the Cu–Cu pairs at 5.11 Å and in none at 5.35 Å. The spins form alternating (001) layers, 5.1 Å apart.", "This is the lowest state found from nine collinear starts. The list's distances and energies, per Cu, are from rougher runs with fewer k-points, on the structure relaxed from parallel spins. With the full k-points, and relaxed only where that promised a gain, this state lies 1.6 meV per Cu below parallel spins. Relaxing this order promised next to no gain, so its structure is the one to which the parallel start relaxed. The list leaves out further states, from −0.7 up.", "Without a U, the gap in r²SCAN of a compound with moments on an open d shell can be several times too narrow."]}}